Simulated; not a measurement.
{"series": "Be on Mo's site in different crystals", "what_changes": "the host, in order of its band gap", "about": "These values are gathered from the members' own records, and the series may have further members that aren't given here. A pair of members is compared in the methods that have both. The methods disagree on it if two put it in opposite orders, each by more than any stated margin, and it's otherwise too close to tell if one is within that margin. Signs are counted likewise. A percentage is null where the mean size is within the margin. Agreement between methods doesn't show that they're right.", "quantities": [{"quantity": "the donor level, at which it stops being positive, in eV below the conduction-band bottom", "methods_and_checks": ["Each member is one guest atom in a supercell at one k-point, corrected for the cell's size, and usually by a larger cell in r²SCAN, which in narrow gaps has four. With VASP its structures were searched for in PBEsol and relaxed in r²SCAN, with rVV10 where that is named. The hybrids HSE06 and DD-RSH-CAM, in our DFT code, start mainly from those and from each other's, and r²SCAN's levels are set against HSE06's band edges, so the three aren't independent. Spin–orbit coupling is left out. Where an element has several sites, members may be on different ones. A value that isn't settled is left out, and the members' own records have further doubts. On 104 measured levels r²SCAN was 14% of the gap off on average, which passed our mark. It missed on 3d metals on a site and in Ge. On 105 measured levels HSE06 was 13% of the gap off on average, which passed our mark. It missed on 3d metals on a site, on interstitials and in Ge. On 98 measured levels DD-RSH-CAM was 16% of the gap off on average, which passed our mark. It missed on 3d metals on a site, on interstitials, in Ge, on single acceptors, on interstitial hydrogen and on 3d metals. The tests of the method as it's run here weren't blind: the calculation, and our rules for which values count, were refined after results on those cases had been seen, though nothing was fitted to them. In earlier blind tests against measurement, all three passed our mark on hydrogen and missed it on single donors, and r²SCAN passed it on 3d metals and missed it on single acceptors. A level in the gap is never negative, so the tally of signs says nothing here."], "members": [{"member": "MoSe2 (P6_3/mmc)", "note": "None is counted, though there may be one, in each method."}, {"member": "MoS2 (P6_3/mmc)", "note": "None was found in HSE06 and DD-RSH-CAM.", "r²SCAN+rVV10": 1.48}, {"member": "MoS2 (R3m)", "note": "None was found in HSE06 and DD-RSH-CAM.", "r²SCAN+rVV10": 1.42}]}, {"quantity": "the acceptor level, at which it turns negative, in eV above the valence-band top", "methods_and_checks": ["Each member is one guest atom in a supercell at one k-point, corrected for the cell's size, and usually by a larger cell in r²SCAN, which in narrow gaps has four. With VASP its structures were searched for in PBEsol and relaxed in r²SCAN, with rVV10 where that is named. The hybrids HSE06 and DD-RSH-CAM, in our DFT code, start mainly from those and from each other's, and r²SCAN's levels are set against HSE06's band edges, so the three aren't independent. Spin–orbit coupling is left out. Where an element has several sites, members may be on different ones. A value that isn't settled is left out, and the members' own records have further doubts. On 104 measured levels r²SCAN was 14% of the gap off on average, which passed our mark. It missed on 3d metals on a site and in Ge. On 105 measured levels HSE06 was 13% of the gap off on average, which passed our mark. It missed on 3d metals on a site, on interstitials and in Ge. On 98 measured levels DD-RSH-CAM was 16% of the gap off on average, which passed our mark. It missed on 3d metals on a site, on interstitials, in Ge, on single acceptors, on interstitial hydrogen and on 3d metals. The tests of the method as it's run here weren't blind: the calculation, and our rules for which values count, were refined after results on those cases had been seen, though nothing was fitted to them. In earlier blind tests against measurement, all three passed our mark on hydrogen and missed it on single donors, and r²SCAN passed it on 3d metals and missed it on single acceptors. A level in the gap is never negative, so the tally of signs says nothing here."], "members": [{"member": "MoSe2 (P6_3/mmc)", "r²SCAN+rVV10": 0.27, "HSE06": 0.21, "DD-RSH-CAM": 0.2}, {"member": "MoS2 (P6_3/mmc)", "r²SCAN+rVV10": 0.42, "HSE06": 0.28, "DD-RSH-CAM": 0.31}, {"member": "MoS2 (R3m)", "r²SCAN+rVV10": 0.4, "HSE06": 0.26, "DD-RSH-CAM": 0.27}], "agreement": {"margin": 0.05, "all methods": {"on_each_member's_sign": {"agree": 3, "disagree": 0}, "on_each_pair's_order": {"agree": 1, "disagree": 0, "too_close_to_tell": 2}}, "HSE06 against r²SCAN+rVV10": {"on_each_member's_sign": {"agree": 3, "disagree": 0}, "on_each_pair's_order": {"agree": 1, "disagree": 0, "too_close_to_tell": 2}, "mean_difference": -0.113, "mean_absolute_difference_as_percent_of_the_mean_size": 31.2, "mean_absolute_difference_in_changes_between_members_as_percent_of_their_mean_size": 53.3}, "DD-RSH-CAM against r²SCAN+rVV10": {"on_each_member's_sign": {"agree": 3, "disagree": 0}, "on_each_pair's_order": {"agree": 2, "disagree": 0, "too_close_to_tell": 1}, "mean_difference": -0.103, "mean_absolute_difference_as_percent_of_the_mean_size": 28.4, "mean_absolute_difference_in_changes_between_members_as_percent_of_their_mean_size": 40.0}}}, {"quantity": "formation energy from the elements at 0 K, with the Fermi level in mid-gap, in eV", "methods_and_checks": ["The guest comes from its element at 0 K, and any atom that it replaces returns to its own, so no compound limits their chemical potentials. The Fermi level is in the middle of HSE06's gap, and each method has its own lowest charge there. The elements have r²SCAN's structures and magnetic orders in each method, but for weak moments and moves worth under 0.05 eV, and any change that r²SCAN found in a larger supercell is added in each. Unless it's noted otherwise, the r²SCAN and rev-vdW-DF2 values are VASP's, shifted by our DFT code's difference from it on single points in r²SCAN. The HSE06 value comes from the same code and supercells as its levels, with no dispersion forces. The rev-vdW-DF2 value comes from single points in VASP on r²SCAN's structures and spins, at each charge within 0.5 eV of the lowest in r²SCAN. HSE06's and rev-vdW-DF2's formation energies haven't been checked against measurements."], "members": [{"member": "MoSe2 (P6_3/mmc)", "note": "HSE06's value rests on elemental Mo, and a hybrid is poorly suited to a metal with partly filled d bands.", "r²SCAN+rVV10": 3.88, "HSE06": 3.96, "rev-vdW-DF2": 3.84}, {"member": "MoS2 (P6_3/mmc)", "note": "HSE06's value rests on elemental Mo, and a hybrid is poorly suited to a metal with partly filled d bands.", "r²SCAN+rVV10": 4.43, "HSE06": 4.66, "rev-vdW-DF2": 4.21}, {"member": "MoS2 (R3m)", "note": "The charge in mid-gap is −1 in r²SCAN+rVV10, −2 in HSE06, −1 in rev-vdW-DF2. HSE06's value rests on elemental Mo, and a hybrid is poorly suited to a metal with partly filled d bands.", "r²SCAN+rVV10": 4.42, "HSE06": 4.6, "rev-vdW-DF2": 4.21}], "agreement": {"margin": 0.1, "all methods": {"on_each_member's_sign": {"agree": 3, "disagree": 0}, "on_each_pair's_order": {"agree": 2, "disagree": 0, "too_close_to_tell": 1}}, "HSE06 against r²SCAN+rVV10": {"on_each_member's_sign": {"agree": 3, "disagree": 0}, "on_each_pair's_order": {"agree": 2, "disagree": 0, "too_close_to_tell": 1}, "mean_difference": 0.163, "mean_absolute_difference_as_percent_of_the_mean_size": 3.8, "mean_absolute_difference_in_changes_between_members_as_percent_of_their_mean_size": 27.3}, "rev-vdW-DF2 against r²SCAN+rVV10": {"on_each_member's_sign": {"agree": 3, "disagree": 0}, "on_each_pair's_order": {"agree": 2, "disagree": 0, "too_close_to_tell": 1}, "mean_difference": -0.157, "mean_absolute_difference_as_percent_of_the_mean_size": 3.7, "mean_absolute_difference_in_changes_between_members_as_percent_of_their_mean_size": 32.7}}}]}